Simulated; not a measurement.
{"formula": "Zr3N4", "space_group": "Pnma", "property": "Seebeck coefficient against doping and temperature", "of": {"carriers": "electrons"}, "method": {"name": "Boltzmann equation at a constant relaxation time, on r²SCAN's bands with spin–orbit coupling", "program": "The DFT code and BoltzTraP2 26.3.1", "known_error": "In our only tests with gaps over 1 eV in r²SCAN, on three oxides and TiCoSb, whose gaps reach 2.2 eV, it fell short of all 14 measured coefficients, typically by a third. Our checks add no k-points between the lines that a note describes, so a value can occasionally be off by several times what they show, above all where many bands cross near an edge, as in a supercell."}, "notes": ["Each mass is that of one parabolic band with as many electrons and the same conductivity or Seebeck coefficient.", "While one sign of carrier conducts, the coefficient depends on how the relaxation time changes with energy, and not on its length. The second set of values has scattering in proportion to the density of states, which in doped crystals missed measurements by more, nearly always falling short, and sometimes had the wrong sign.", "The highest power factor is sought among the dopings of 10¹⁷ to 10²¹ per cm³ that give the coefficient the carriers' own sign, and leave the Fermi level within 0.5 eV of the gap.", "Doping only moves the Fermi level in the static crystal's bands, which is crude at 10²¹ per cm³. Phonon drag and polarons are left out, and whether the crystal can be so doped or so heated isn't calculated.", "The remaining notes are on the crystal's structure and ground state.", "The gap in r²SCAN is typically 20 to 30% too narrow, by our tests."], "caution": "Some of these results are doubtful; see the notes after them.", "structure": {"cell": {"a": 9.797, "b": 3.282, "c": 10.817}, "sites": [["Zr", "4c", 0.0691, 0.25, 0.1249], ["Zr", "4c", 0.1069, 0.25, 0.5935], ["Zr", "4c", 0.2308, 0.25, 0.8529], ["N", "4c", 0.006, 0.25, 0.7745], ["N", "4c", 0.2624, 0.25, 0.2151], ["N", "4c", 0.3567, 0.25, 0.4819], ["N", "4c", 0.397, 0.25, 0.9723]], "relaxed_in": "r²SCAN", "starting_structure": "a calculated one from the Materials Project"}, "values": {"net_doping_per_cm3": [1e+18, 1e+19, 1e+20, 1e+21], "seebeck_coefficient_microvolt_per_K": {"300 K": [-652, -453, -256, -66], "600 K": [-702, -504, -305, -102], "900 K": [-722, -528, -329, -125]}, "seebeck_coefficient_with_scattering_by_density_of_states_microvolt_per_K": {"300 K": [-650, -452, -258, -88], "600 K": [-719, -521, -323, -124], "900 K": [-731, -546, -347, -141]}, "seebeck_coefficient_by_axis_microvolt_per_K": {"a": {"300 K": [-634, -435, -234, -19], "600 K": [-667, -468, -268, -63], "900 K": [-646, -502, -304, -117]}, "b": {"300 K": [-665, -466, -268, -72], "600 K": [-711, -512, -313, -106], "900 K": [-729, -532, -333, -126]}, "c": {"300 K": [-616, -418, -221, -47], "600 K": [-674, -476, -278, -85], "900 K": [-705, -512, -314, -123]}}, "conductivity_over_relaxation_time_1e18_per_ohm_m_s": {"300 K": [0.018, 0.18, 1.8, 16], "600 K": [0.016, 0.16, 1.6, 15], "900 K": [0.015, 0.15, 1.5, 14]}, "conductivity_over_relaxation_time_by_axis_1e18_per_ohm_m_s": {"a": {"300 K": [0.003, 0.03, 0.29, 1.7], "600 K": [0.0021, 0.021, 0.2, 1.3], "900 K": [0.0017, 0.017, 0.16, 1.2]}, "b": {"300 K": [0.039, 0.39, 3.9, 38], "600 K": [0.038, 0.38, 3.8, 36], "900 K": [0.036, 0.36, 3.6, 34]}, "c": {"300 K": [0.013, 0.13, 1.2, 7.3], "600 K": [0.0091, 0.09, 0.87, 6.5], "900 K": [0.0076, 0.075, 0.74, 6.1]}}, "undoped_seebeck_coefficient_microvolt_per_K": {"900 K": 135}, "undoped_seebeck_coefficient_with_scattering_by_density_of_states_microvolt_per_K": {"900 K": 501}, "undoped_seebeck_coefficient_by_axis_microvolt_per_K": {"a": {"900 K": 831}, "b": {"900 K": -296}, "c": {"900 K": 217}}, "undoped_conductivity_over_relaxation_time_1e18_per_ohm_m_s": {"900 K": 0.0015}, "undoped_conductivity_over_relaxation_time_by_axis_1e18_per_ohm_m_s": {"a": {"900 K": 0.0013}, "b": {"900 K": 0.0023}, "c": {"900 K": 0.00078}}, "undoped_carriers_of_each_sign_per_cm3": {"900 K": 4e+16}, "fermi_level_above_the_conduction_band_bottom_eV": {"300 K": [-0.14, -0.08, -0.02, 0.09], "600 K": [-0.33, -0.21, -0.08, 0.08], "900 K": [-0.52, -0.34, -0.16, 0.07]}, "conductivity_mass_in_electron_masses": {"300 K": [1.5, 1.5, 1.6, 1.8], "600 K": [1.7, 1.7, 1.7, 1.9], "900 K": [1.9, 1.9, 1.9, 2.0]}, "seebeck_mass_in_electron_masses": {"300 K": [3.4, 3.4, 3.3, 2.3], "600 K": [2.5, 2.5, 2.5, 1.8], "900 K": [2.0, 2.0, 2.0, 1.6]}, "highest_power_factor_over_relaxation_time_1e10_W_per_m_K2_s": {"300 K": 14, "600 K": 21, "900 K": 25}, "doping_at_that_power_factor_per_cm3": {"300 K": 3e+20, "600 K": 4e+20, "900 K": 5e+20}, "seebeck_coefficient_at_that_power_factor_microvolt_per_K": {"300 K": -175, "600 K": -184, "900 K": -187}, "gap_of_these_bands_eV": 1.41}, "ground_state": {"method": "r²SCAN", "program": "dft", "energy_above_hull_meV_per_atom": 0, "magnetic_order": "none"}, "notes_on_the_results": {"notes": ["The bands have a gap of 1.41 eV, against a gap of 1.42 eV without spin–orbit coupling.", "Within 0.3 eV of their bottom, the conduction bands have minima at the zone-boundary point k = (0.5, 0, 0.5) (one valley, shared by 2 bands), at a point near k = (0.25, 0, 0) (2 valleys, 0.01 eV higher) and at Γ (one valley, 0.21 eV higher). Here k is in the reciprocal axes of the conventional cell. Valleys with a barrier of under 15 meV between them count as one. Where two bands cross, the interpolation can make the crossing look like a valley.", "The sums count the calculated bands' states within 1.2 eV of the band edges, with BoltzTraP2's limit on the Fermi function's argument (fd._FD_XMAX) set to 60. For the second set, our script finds the mean squared velocity at each energy in bins of 0.005 meV, on up to eight randomly shifted k-meshes.", "BoltzTraP2 interpolated the bands from 541 k-points that symmetry leaves distinct, and misses further points near the edges by about 1 meV. The crystal's lattice planes lie up to 10.8 Å apart, so each k-point near a band edge was put on a line of 16 across the zone, at right angles to those planes. As a check, the sums were repeated with lines of half as many, and with a Fourier series that is smoother from one line to the next, each time with other random shifts. That changes the given tables of Seebeck coefficients and conductivities by 2% or less, with a coefficient's size taken as at least 86 μV/K and at most 500.", "At 900 K and light doping, the undoped crystal's own electrons and holes shrink the second set's values. Those values then hang on the gap.", "The undoped values hang on the gap, and the coefficient above all on the assumption that electrons and holes have the same relaxation time. At 900 K they hold only for a perfect crystal, since a real one's defects can outnumber so few carriers. At 300 and 600 K so few carriers cross the gap that they aren't given.", "The values without an axis are for grains of all orientations side by side. It can conduct under 5% as well along a as it does at best, so the coefficient there is of little use, and a few carriers of the other sign can set it."]}, "run_times": {"this_property": ["r²SCAN+SOC single point with band energies, 6 runs (28 atoms, 32 k-points): from 36 s (bands at 30 k-points) to 7.7 min (bands at 121 k-points) on 16 vCPUs, summing to 18 min.", "BoltzTraP2, band interpolation and Boltzmann transport, 3 runs (28 atoms, 16 bands): from 12 s (288 irreducible k-points) to 18 s (541 irreducible k-points) on 4 vCPUs (AMD EPYC), summing to 44 s.", "BoltzTraP2, band interpolation and search for valleys (28 atoms, 16 bands, 184 irreducible k-points): 2 s on 4 vCPUs (AMD EPYC).", "Together these used 4.8 vCPU-hours."]}}